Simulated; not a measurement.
{"formula": "Rb2Zn3(SeO3)4", "space_group": "P2_1/c", "property": "formation and cohesive energy", "units": {"formation energy": "eV per atom", "cohesive energy": "eV per atom"}, "notes": ["These energies are for 0 K, without zero-point motion, and without spin–orbit coupling unless their method names it.", "The starting structure is a measured one from the Crystallography Open Database, with 84 atoms in the primitive cell.", "A method without structure_from relaxed the crystal itself. Its time sums all of its runs on this crystal, with any search of magnetic orders. A method with structure_from starts from that ground state, whose runs its time leaves out, and so does one with relaxed_again_from, which then relaxes the crystal by its own method. Runs on elements and free atoms, which many crystals share, are mostly left out too. Machines differ, so like runs' times can differ severalfold. K-points are counted before symmetry."], "calculated": {"the local density approximation": [{"method": "LDA", "program": "our DFT code", "notes": ["Its PAW files were made for PBE, and in tests two programs' LDA formation energies typically differed by 0.01 eV per atom, and by 0.02 in oxides."], "values": {"formation energy": -1.443}, "vCPU_hours": 1.8, "longest_run": "Our DFT code, LDA single point with band energies (84 atoms, 8 k-points, bands at 34 k-points): 58 s on 16 vCPUs (AMD EPYC)"}], "GGAs": [{"method": "BLYP", "program": "our DFT code", "values": {"formation energy": -1.242}, "vCPU_hours": 2.3, "longest_run": "Our DFT code, BLYP single point with band energies (84 atoms, 9 k-points, bands at 36 k-points): 2.4 min on 16 vCPUs (Intel Xeon)"}, {"method": "PBE", "program": "VASP 6.6.1", "values": {"formation energy": -1.22}}, {"method": "PBE", "program": "our DFT code", "values": {"formation energy": -1.225}, "vCPU_hours": 2.2, "longest_run": "Our DFT code, PBE single point with band energies (84 atoms, 12 k-points, bands at 51 k-points): 2.0 min on 16 vCPUs (Intel Xeon)"}, {"method": "PBEsol", "program": "our DFT code", "values": {"formation energy": -1.264}, "vCPU_hours": 2.6, "longest_run": "Our DFT code, PBEsol single point (84 atoms, 8 k-points, spin-polarised): 2.9 min on 16 vCPUs (Intel Xeon)"}, {"method": "PBEsol", "program": "VASP 6.6.1", "values": {"formation energy": -1.262}}, {"method": "revPBE", "program": "our DFT code", "values": {"formation energy": -1.124}, "vCPU_hours": 3.0, "longest_run": "Our DFT code, revPBE single point with band energies (84 atoms, 9 k-points, bands at 36 k-points): 4.2 min on 16 vCPUs (Intel Xeon)"}, {"method": "RPBE", "program": "our DFT code", "values": {"formation energy": -1.125}, "vCPU_hours": 1.6, "longest_run": "Our DFT code, RPBE single point with band energies (84 atoms, 9 k-points, bands at 46 k-points): 89 s on 16 vCPUs (Intel Xeon)"}], "GGAs with dispersion forces": [{"method": "BEEF-vdW", "program": "VASP 6.6.1", "values": {"formation energy": -1.233}}, {"method": "optB86b-vdW", "program": "VASP 6.6.1", "values": {"formation energy": -1.303}}, {"method": "optB88-vdW", "program": "VASP 6.6.1", "values": {"formation energy": -1.344}}, {"method": "PBE+D3", "program": "our DFT code", "values": {"formation energy": -1.241}, "vCPU_hours": 1.8, "longest_run": "Our DFT code, PBE+D3 relaxation (84 atoms, 8 k-points, 9 steps): 82 s on 16 vCPUs (Intel Xeon)"}, {"method": "rev-vdW-DF2", "program": "VASP 6.6.1", "values": {"formation energy": -1.292}}, {"method": "revPBE+D3", "program": "our DFT code", "values": {"formation energy": -1.159}, "vCPU_hours": 2.2, "longest_run": "Our DFT code, revPBE+D3 relaxation (84 atoms, 8 k-points, 8 steps): 2.2 min on 16 vCPUs (Intel Xeon)"}, {"method": "rVV10", "program": "VASP 6.6.1", "values": {"formation energy": -1.301}}, {"method": "vdW-DF-cx", "program": "VASP 6.6.1", "values": {"formation energy": -1.26}}, {"method": "vdW-DF2", "program": "VASP 6.6.1", "values": {"formation energy": -1.34}}, {"method": "vdW-DF3-opt2", "program": "VASP 6.6.1", "values": {"formation energy": -1.316}}], "meta-GGAs": [{"method": "LAK", "program": "VASP 6.6.1", "values": {"formation energy": -1.397}}, {"method": "MS2", "program": "VASP 6.6.1", "values": {"formation energy": -1.244}}, {"method": "revTPSS", "program": "VASP 6.6.1", "notes": ["In our tests this functional took one or more elements, which it isn't run on, to energies that seem too low by over 0.1 eV per atom. A compound could do the same."], "values": {"formation energy": -1.179}}, {"method": "r²SCAN", "program": "our DFT code", "values": {"formation energy": -1.329, "cohesive energy": 3.71}, "vCPU_hours": 3.0, "longest_run": "Our DFT code, r²SCAN single point with band energies (84 atoms, 8 k-points, bands at 37 k-points): 3.9 min on 16 vCPUs (Intel Xeon)"}, {"method": "r²SCAN", "program": "VASP 6.6.1", "values": {"formation energy": -1.331, "cohesive energy": 3.7}}, {"method": "r²SCAN+D3", "program": "our DFT code", "values": {"formation energy": -1.341}, "vCPU_hours": 2.4, "longest_run": "Our DFT code, r²SCAN+D3 single point with band energies (84 atoms, 8 k-points, bands at 40 k-points): 2.9 min on 16 vCPUs (Intel Xeon)"}, {"method": "r²SCAN+D4", "program": "our DFT code", "values": {"formation energy": -1.348}, "vCPU_hours": 2.5, "longest_run": "Our DFT code, r²SCAN+D4 single point with band energies (84 atoms, 8 k-points, bands at 38 k-points): 2.0 min on 16 vCPUs (Intel Xeon)"}, {"method": "r²SCAN+rVV10", "program": "our DFT code", "values": {"formation energy": -1.357, "cohesive energy": 3.82}, "vCPU_hours": 3.0, "longest_run": "Our DFT code, r²SCAN+rVV10 single point (84 atoms, 8 k-points, spin-polarised): 2.2 min on 16 vCPUs (Intel Xeon)"}], "hybrid functionals": [{"method": "B3LYP", "program": "our DFT code", "values": {"formation energy": -1.309}, "vCPU_hours": 7.1, "longest_run": "Our DFT code, B3LYP relaxation (84 atoms, 4 k-points, 8 steps): 4.5 min on 32 vCPUs (AMD EPYC)"}, {"method": "HSE06", "program": "our DFT code", "values": {"formation energy": -1.26}, "vCPU_hours": 6.9, "longest_run": "Our DFT code, HSE06 relaxation (84 atoms, 4 k-points, 9 steps): 4.6 min on 32 vCPUs (AMD EPYC)"}, {"method": "HSE06+D3", "program": "our DFT code", "values": {"formation energy": -1.281}, "vCPU_hours": 6.5, "longest_run": "Our DFT code, HSE06+D3 relaxation (84 atoms, 4 k-points, 8 steps): 5.2 min on 32 vCPUs (AMD EPYC)"}, {"method": "HSEsol", "program": "our DFT code", "values": {"formation energy": -1.304}, "vCPU_hours": 254, "longest_run": "Our DFT code, HSEsol single point with band energies (84 atoms, 4 k-points, bands at 3 k-points): 7.1 h on 32 vCPUs (Intel Xeon)"}, {"method": "PBE0", "program": "our DFT code", "values": {"formation energy": -1.266}, "vCPU_hours": 7.7, "longest_run": "Our DFT code, PBE0 relaxation (84 atoms, 4 k-points, 9 steps): 6.4 min on 32 vCPUs (AMD EPYC)"}, {"method": "r²SCAN0", "program": "our DFT code", "values": {"formation energy": -1.338}, "vCPU_hours": 7.7, "longest_run": "Our DFT code, r²SCAN0 relaxation (84 atoms, 4 k-points, 8 steps): 5.6 min on 32 vCPUs (AMD EPYC)"}, {"method": "r²SCANh", "program": "our DFT code", "values": {"formation energy": -1.332}, "vCPU_hours": 8.0, "longest_run": "Our DFT code, r²SCANh relaxation (84 atoms, 4 k-points, 6 steps): 6.2 min on 32 vCPUs (AMD EPYC)"}]}, "without_a_value": [{"methods": ["HSE06 in VASP"], "why": "It gave no result. The cell is over our size limit for HSE06 in VASP, which counts its volume, electrons and k-points."}, {"methods": ["AM05 in VASP"], "why": "It ran, and gave no value of this that we count. Its report says: Elemental O couldn't be calculated in AM05, so there is no formation energy."}, {"methods": ["r²SCAN in ABINIT"]}, {"methods": ["SCAN in VASP"], "why": "Our set-up doesn't run it."}, {"methods": ["r²SCAN-L in VASP"], "why": "Our set-up doesn't run it."}, {"methods": ["OFR2 in VASP"], "why": "Our set-up doesn't run it."}]}